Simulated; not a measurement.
{"material": "amorphous Hf₆₄Mg₂₆Al₁₀ oxide", "family": "amorphous high-κ oxides", "design": {"base": "Hf", "second": "Al", "second_percent": 10, "third": "Mg", "third_percent": 26, "fourth": null, "fourth_percent": 0, "nitrogen": 0}, "nominal_atomic_percent": {"Al": 3.72, "Hf": 23.79, "Mg": 9.67, "O": 62.83}, "method": "One cell of this glass, which learned potentials quenched from the melt and DFT then relaxed. One cell's values scatter about the glass's. Springs kept the hot anions from pairing. So fast a quench leaves more disorder than a real glass has, and the composition may really crystallise or unmix. VASP then calculated the cells in r²SCAN+rVV10 at one k-point, without spin. A cell counts as relaxed if no force is over 0.15 eV/Å. A learned potential proposes how the ions follow a strain or a field, and directions in which it slides are pinned. That can leave one cell's modulus a fifth too high. The moduli are Voigt's averages, an upper bound. Neighbours are counted within 1.32 times the cation's usual distance to its three nearest anions, and their means are over the cations. The mean bond length averages each kind of bond's median. The formation energy is from the elements' crystals and molecules, whose runs had their own cutoff and k-meshes, with no correction. The electrons' responses are plain r²SCAN's. The spectrum is of independent electrons on a finer mesh, with the empty bands raised by HSE06's shift. Tauc's line is fitted where α is 30,000 to 200,000 per cm, and no gap is given where it ends well below the cells' lowest transitions. The index is at 633 nm, from ε∞ in a finite field, with that spectrum's dispersion.", "check_against_measurements": {"summary": "Against measurements on dense films and bulk glasses of oxides and oxynitrides, this method's mean error, and its root-mean-square error in a change, were: density 1% low and 5% (45 cases); Young's modulus 18% low and 21% (29 cases); index 1% high and 3% (34 cases); dielectric constant κ 3% low and 37% (76 cases); Tauc gap 13% low and 23% (31 cases, and 1 with no value). Over amorphous materials of all sorts, they were 1% high and 2% for 50 bond lengths, and 1% high and 13% for 53 coordination numbers. No formation energy or thermal conductivity was compared.", "properties": {"density": {"bar": "met", "least_change_taken_as_resolved": "12%"}, "Young's modulus": {"bar": "missed, with an error in a change of 21% (23% among films), against a bar of 11% and 64% for predicting no change", "least_change_taken_as_resolved": "26%"}, "refractive index": {"bar": "missed, with an error in a change of 4.1% among films, against a bar of 3.5% and 19% for predicting no change", "least_change_taken_as_resolved": "7%"}, "dielectric constant κ": {"bar": "missed, with an error in a change of 37% (45% among films), against a bar of 15% and 90% for predicting no change", "least_change_taken_as_resolved": "57%"}, "Tauc gap": {"bar": "missed, with an error in a change of 23%, against a bar of 9% and 39% for predicting no change", "least_change_taken_as_resolved": "26%"}, "mean bond length": {"bar": "missed, with an error in a change of 2.7% among films, against a bar of 2% and 22% for predicting no change", "least_change_taken_as_resolved": "4%"}, "mean coordination number": {"bar": "missed, with an error in a change of 13% (15% among films), against a bar of 10% and 69% for predicting no change", "least_change_taken_as_resolved": "17%"}}}, "atoms_in_the_cell": {"Al": 4, "Hf": 24, "Mg": 10, "O": 64}, "density_g_per_cm3": 7.792, "youngs_modulus_gpa": 132.906, "mean_coordination": 6.0, "mean_bond_length_angstrom": 2.085, "formation_energy_ev_per_atom": -3.51, "static_dielectric_constant": 16.717, "refractive_index": 1.982, "tauc_gap_ev": 5.604, "bulk_modulus_gpa": 120.979, "shear_modulus_gpa": 50.462, "electronic_dielectric_constant": 3.826, "hse06_gap_between_levels_at_gamma_ev": 5.319, "failures": [], "structure_from_the_learned_potential": {"cubic_cell_side_angstrom": 10.671, "positions_angstrom": {"Al": [[7.04, 1.849, 5.73], [2.505, 8.994, 1.99], [5.03, 10.011, 6.985], [9.499, 5.225, 8.728]], "Hf": [[0.688, 4.46, 0.863], [8.238, 5.334, 2.628], [4.965, 5.097, 4.047], [7.164, 7.992, 7.078], [4.87, 0.542, 3.188], [0.671, 6.494, 3.727], [5.298, 2.948, 0.853], [7.571, 10.63, 1.329], [3.112, 3.958, 9.292], [0.379, 2.202, 8.129], [2.606, 4.654, 6.343], [6.677, 5.84, 10.057], [4.649, 8.629, 9.98], [2.481, 2.922, 3.355], [8.776, 8.577, 3.768], [3.647, 1.668, 6.18], [9.433, 7.701, 0.482], [9.541, 10.363, 6.17], [5.995, 7.952, 2.17], [8.574, 2.967, 10.613], [1.763, 7.018, 9.533], [8.114, 4.406, 5.79], [2.543, 1.036, 0.224], [7.459, 0.315, 8.729]], "Mg": [[10.137, 10.663, 10.292], [10.055, 8.292, 8.33], [10.397, 2.693, 4.742], [3.539, 6.094, 1.443], [10.258, 6.239, 6.307], [4.253, 7.039, 7.36], [2.087, 10.07, 7.704], [3.758, 8.077, 4.564], [5.687, 2.897, 8.354], [10.581, 0.516, 2.541]], "O": [[1.347, 5.972, 5.514], [5.334, 8.41, 6.187], [5.864, 6.965, 8.55], [0.672, 2.276, 2.963], [6.865, 4.662, 4.042], [0.188, 6.513, 8.205], [7.566, 6.778, 1.061], [9.808, 10.403, 4.174], [6.689, 3.332, 6.682], [1.061, 0.778, 9.538], [2.481, 5.407, 10.61], [7.305, 7.127, 3.485], [7.024, 4.137, 1.093], [8.282, 9.9, 10.232], [6.832, 9.711, 3.018], [7.806, 0.713, 6.799], [1.848, 3.011, 0.167], [3.743, 10.299, 10.351], [0.358, 9.462, 7.121], [5.916, 9.524, 8.476], [3.48, 10.171, 6.24], [7.916, 9.053, 5.493], [7.875, 4.399, 9.228], [2.16, 1.365, 7.409], [9.192, 9.332, 1.823], [0.161, 8.709, 10.038], [3.172, 1.182, 4.207], [8.407, 2.582, 4.87], [3.934, 3.609, 4.849], [5.685, 1.158, 4.867], [2.975, 5.83, 8.181], [10.261, 3.866, 9.742], [4.132, 9.344, 2.834], [3.109, 8.372, 8.529], [1.978, 7.948, 3.331], [5.267, 1.07, 7.413], [10.366, 1.523, 6.412], [6.798, 1.859, 10.018], [9.2, 1.263, 1.12], [8.614, 6.815, 9.394], [3.722, 1.78, 1.889], [5.176, 4.399, 9.854], [1.522, 3.847, 7.998], [9.654, 4.392, 7.104], [0.226, 6.317, 0.216], [9.486, 4.118, 1.523], [2.786, 7.923, 0.592], [4.041, 6.129, 5.597], [6.246, 1.453, 1.942], [1.68, 4.968, 2.624], [4.346, 4.278, 2.226], [10.15, 7.664, 4.894], [8.512, 9.274, 7.857], [5.133, 6.928, 0.479], [4.076, 2.255, 9.999], [8.093, 6.37, 6.513], [3.981, 3.436, 7.425], [6.049, 9.349, 0.645], [1.556, 10.44, 1.604], [9.214, 1.504, 9.078], [4.536, 6.831, 3.085], [9.736, 6.889, 2.421], [9.551, 4.997, 4.259], [1.602, 3.248, 5.229]]}}, "structure_relaxed_by_dft": {"cubic_cell_side_angstrom": 10.644, "positions_angstrom": {"Al": [[7.03, 1.838, 5.706], [2.495, 8.968, 1.993], [5.036, 9.994, 6.944], [9.48, 5.2, 8.716]], "Hf": [[0.695, 4.439, 0.88], [8.208, 5.317, 2.625], [4.952, 5.09, 4.043], [7.149, 7.977, 7.066], [4.88, 0.526, 3.185], [0.652, 6.476, 3.728], [5.288, 2.92, 0.844], [7.548, 10.616, 1.318], [3.102, 3.95, 9.274], [0.356, 2.216, 8.076], [2.599, 4.639, 6.33], [6.658, 5.817, 10.039], [4.65, 8.6, 9.938], [2.516, 2.922, 3.325], [8.74, 8.556, 3.755], [3.637, 1.669, 6.157], [9.395, 7.683, 0.483], [9.532, 10.325, 6.138], [5.958, 7.938, 2.165], [8.559, 2.96, 10.598], [1.75, 7.011, 9.522], [8.104, 4.383, 5.787], [2.535, 1.025, 0.218], [7.433, 0.326, 8.691]], "Mg": [[10.106, 10.641, 10.245], [10.031, 8.271, 8.309], [10.382, 2.703, 4.701], [3.513, 6.073, 1.45], [10.232, 6.216, 6.301], [4.236, 7.024, 7.342], [2.096, 10.051, 7.694], [3.727, 8.053, 4.561], [5.651, 2.88, 8.339], [10.568, 0.539, 2.528]], "O": [[1.338, 5.957, 5.507], [5.318, 8.381, 6.16], [5.842, 6.945, 8.534], [0.69, 2.312, 2.908], [6.849, 4.662, 4.049], [0.18, 6.484, 8.193], [7.545, 6.758, 1.063], [9.779, 10.375, 4.139], [6.673, 3.312, 6.668], [1.042, 0.812, 9.52], [2.463, 5.398, 10.587], [7.26, 7.112, 3.476], [6.996, 4.142, 1.096], [8.259, 9.878, 10.196], [6.785, 9.705, 3.009], [7.801, 0.705, 6.767], [1.882, 3.009, 0.197], [3.724, 10.276, 10.262], [0.369, 9.444, 7.121], [5.915, 9.484, 8.429], [3.477, 10.152, 6.222], [7.873, 9.035, 5.476], [7.862, 4.376, 9.207], [2.139, 1.37, 7.385], [9.137, 9.301, 1.813], [0.167, 8.687, 10.016], [3.169, 1.177, 4.184], [8.383, 2.575, 4.831], [3.934, 3.594, 4.836], [5.657, 1.132, 4.889], [2.97, 5.814, 8.165], [10.254, 3.849, 9.733], [4.12, 9.313, 2.809], [3.095, 8.345, 8.501], [1.957, 7.937, 3.333], [5.27, 1.065, 7.426], [10.332, 1.516, 6.359], [6.777, 1.841, 10.032], [9.194, 1.259, 1.104], [8.586, 6.793, 9.372], [3.735, 1.751, 1.873], [5.169, 4.376, 9.823], [1.518, 3.844, 7.985], [9.648, 4.336, 7.101], [0.218, 6.301, 0.238], [9.456, 4.109, 1.526], [2.784, 7.909, 0.593], [4.029, 6.113, 5.587], [6.252, 1.47, 1.971], [1.694, 4.981, 2.628], [4.322, 4.25, 2.23], [10.108, 7.658, 4.908], [8.499, 9.259, 7.833], [5.115, 6.902, 0.477], [4.072, 2.236, 9.959], [8.088, 6.34, 6.518], [3.971, 3.422, 7.397], [6.025, 9.342, 0.63], [1.558, 10.417, 1.603], [9.175, 1.516, 9.037], [4.508, 6.81, 3.075], [9.695, 6.88, 2.436], [9.545, 4.981, 4.262], [1.614, 3.226, 5.209]]}}, "run_times": ["melt and quench on the learned potential PET-MAD-S 1.6 (with VASP's single points, to correct its pressure), 6 runs (100 to 102 atoms): 6,780 to 11,812 s each on 4 vCPUs (AMD EPYC).", "r²SCAN+rVV10 relaxation in VASP, 6 runs (100 to 102 atoms): 497 to 596 s each on 16 vCPUs (AMD EPYC).", "r²SCAN response to a field in VASP, 4 runs (100 to 102 atoms): 1,142 to 1,941 s each on 16 vCPUs (AMD EPYC).", "r²SCAN+rVV10 force constants in VASP, 4 runs (100 to 102 atoms): 482 to 960 s each on 16 vCPUs (AMD EPYC).", "r²SCAN+rVV10 elastic constants in VASP, 6 runs (100 to 102 atoms): 1,201 to 1,648 s each on 16 vCPUs (AMD EPYC).", "HSE06 levels in VASP, 4 runs (100 to 102 atoms): 208 to 283 s each on 16 vCPUs (AMD EPYC).", "r²SCAN optical spectrum in VASP, 4 runs (100 to 102 atoms): 559 to 1,010 s each on 16 vCPUs (AMD EPYC)."]}